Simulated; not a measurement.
{"formula": "MgCl2·12H2O", "space_group": "P2_1/c", "property": "Bader charges", "method": {"name": "r²SCAN+rVV10, with Bader's analysis of the density", "program": "our DFT code", "known_error": "In our tests on over 100 crystals, our DFT code's and VASP's mean charges of an element differed by 0.01 e in the median, and by about 0.3 e at most, in perchlorates, where our DFT code's match a calculation with all the electrons."}, "notes": ["Sites are numbered by element in the order of the structure's list, and are given only where an element's atoms differ by 0.05 e or more.", "A Bader charge is not an oxidation state: in a salt it's usually smaller, and in an alloy it also counts how the atoms share the space.", "Our own script averages the atoms' charges, and gives any maximum of the density on a bond between two like atoms of a non-metal or metalloid to those atoms.", "The remaining notes are on the crystal's structure and ground state.", "In a crystal of molecules, the gap in r²SCAN+rVV10 was typically 35 to 45% narrower than by G₀W₀ in our tests."], "values": {"mean_charges_e": {"Mg": 1.79, "O": -1.27, "H": 0.62, "Cl": -0.75}, "charges_of_unlike_sites_e": {"O1": -1.29, "O2": -1.25, "O3": -1.32, "O4": -1.3, "O5": -1.25, "O6": -1.23}, "mean_basin_volumes_Å3": {"Mg": 4.6, "O": 20.1, "H": 2.0, "Cl": 35.0}}, "structure": {"cell": {"a": 7.312, "b": 14.123, "c": 8.702, "beta": 117.63}, "sites": [["Mg", "2a", 0, 0, 0], ["O", "4e", 0.0247, 0.1269, 0.1266], ["O", "4e", 0.1428, 0.1504, 0.469], ["O", "4e", 0.1961, 0.0563, 0.9162], ["O", "4e", 0.2481, 0.5519, 0.7166], ["O", "4e", 0.3504, 0.0112, 0.6917], ["O", "4e", 0.4251, 0.2109, 0.0867], ["H", "4e", 0.0194, 0.1668, 0.4794], ["H", "4e", 0.0726, 0.1337, 0.2519], ["H", "4e", 0.0786, 0.6757, 0.4288], ["H", "4e", 0.2382, 0.2046, 0.5163], ["H", "4e", 0.2442, 0.5946, 0.8023], ["H", "4e", 0.252, 0.0307, 0.8423], ["H", "4e", 0.2824, 0.1104, 0.978], ["H", "4e", 0.2668, 0.0577, 0.6012], ["H", "4e", 0.3221, 0.5503, 0.1347], ["H", "4e", 0.3935, 0.5387, 0.749], ["H", "4e", 0.4741, 0.7346, 0.4483], ["H", "4e", 0.5035, 0.2043, 0.2126], ["Cl", "4e", 0.2702, 0.6916, 0.0167]], "relaxed_in": "r²SCAN+rVV10", "starting_structure": "a measured one from the Crystallography Open Database"}, "ground_state": {"method": "r²SCAN+rVV10", "program": "our DFT code", "energy_above_hull_meV_per_atom": 5, "magnetic_order": "none"}, "notes_on_the_results": {"notes": ["The basins leave out 9% of the cell, where the density is under 0.001 electrons per bohr³."]}, "run_times": {"this_property": ["Our DFT code, r²SCAN+rVV10 single point with Bader charges (78 atoms, 60 k-points): 65 s on 16 vCPUs (Intel Xeon)."]}}